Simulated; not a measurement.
{"formula": "C18H14N4O6Zn", "space_group": "P-1", "property": "spin–orbit splittings at the band edges", "method": {"name": "r²SCAN with spin–orbit coupling", "program": "dft", "known_error": "In our tests on 11 semiconductors with no atom heavier than tellurium, r²SCAN's split-off energies were typically 5% under the measured ones (in Carrier and Wei, arXiv:cond-mat/0403409), while its gaps are usually too narrow, and its spin splittings have had only one test against measurement (Sakano et al., arXiv:1205.3005)."}, "notes": ["The bands, and so the gap, were made self-consistent with spin–orbit coupling, with no atom moved.", "The crystal has an inversion, which with time reversal keeps every level twofold, so no band's spins are split.", "Coordinates of k are in the reciprocal axes of the conventional cell."], "caution": "The crystal's structure or ground state is in some doubt; see the notes after the results.", "values": {"r²SCAN_gap_without_the_coupling_eV": 1.47, "r²SCAN_gap_with_the_coupling_eV": 1.47, "valence_top_at": "near k = (0.33, 0.33, 0.42)", "conduction_bottom_at": "zone-boundary point k = (0.5, 0, 0)", "valence_spin_splitting_meV": 0, "valence_spin_splitting_coefficient_α_eV_Å": 0, "conduction_spin_splitting_meV": 0, "conduction_spin_splitting_coefficient_α_eV_Å": 0}, "structure": {"cell": {"a": 7.155, "b": 7.724, "c": 8.299, "alpha": 64.26, "beta": 74.46, "gamma": 83.91}, "sites": [["Zn", "1a", 0, 0, 0], ["C", "2i", 0.1062, 0.1379, 0.581], ["C", "2i", 0.1712, 0.3664, 0.8608], ["C", "2i", 0.1712, 0.3439, 0.6944], ["C", "2i", 0.1786, 0.2711, 0.3988], ["C", "2i", 0.2437, 0.4881, 0.5163], ["C", "2i", 0.2469, 0.5429, 0.8345], ["C", "2i", 0.2453, 0.4469, 0.3666], ["C", "2i", 0.3154, 0.6842, 0.6616], ["C", "2i", 0.3156, 0.6639, 0.4999], ["O", "2i", 0.1074, 0.2325, 0.0182], ["O", "2i", 0.2835, 0.8644, 0.0035], ["O", "2i", 0.4556, 0.9526, 0.3145], ["N", "2i", 0.1016, 0.1746, 0.7234], ["N", "2i", 0.3851, 0.8016, 0.3281], ["H", "2i", 0.051, -0.0022, 0.6144], ["H", "2i", 0.1812, 0.2364, 0.2848], ["H", "2i", 0.247, 0.5642, 0.9551], ["H", "2i", 0.301, 0.5523, 0.2267], ["H", "2i", 0.3297, 0.8445, 0.1122], ["H", "2i", 0.3745, 0.817, 0.6433], ["H", "2i", 0.3895, 0.9307, 0.8928]], "relaxed_in": "r²SCAN+rVV10", "starting_structure": "a measured one from the Crystallography Open Database"}, "ground_state": {"method": "r²SCAN+rVV10", "program": "dft", "energy_above_hull_meV_per_atom": 294, "magnetic_order": "none"}, "notes_on_the_results": {"notes": ["Without the coupling, neither edge is a threefold level that lies clear of the other bands, so no split-off energy is given.", "The remaining notes are on the crystal's structure and ground state.", "Its volume ends 6% smaller than in the measured structure from which it began. The calculation leaves out thermal and zero-point expansion.", "In our tests on crystals of molecules, so narrow a gap in r²SCAN+rVV10 was typically 25 to 40% narrower than HSE06's, which may itself be too narrow."]}, "run_times": {"this_property": ["r²SCAN single point, 2 runs (43 atoms): 8 s (36 k-points) and 16 s (112 k-points) on 16 vCPUs (AMD EPYC).", "r²SCAN single point with band energies, 3 runs (43 atoms, 36 k-points): from 6 s (bands at 15 k-points) to 23 s (bands at 125 k-points) on 16 vCPUs (AMD EPYC), summing to 43 s.", "r²SCAN+SOC single point with band energies (43 atoms, 36 k-points, with a search for the band edges over many further k-points): 19 s on 16 vCPUs (AMD EPYC).", "Together these used 23 vCPU-minutes."]}}